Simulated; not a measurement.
{"formula": "ZnSnSbAs", "space_group": "Cc", "property": "point defect", "of": {"defect": "C on Sb's site"}, "method": {"name": "r²SCAN+rVV10 supercell at one k-point, searched from several starting structures in PBEsol, corrected for its size, and set against HSE06's band edges", "program": "VASP 6.6.1, with our DFT code for the band edges and the permittivity, and pydefect 0.10.1 for the correction", "known_error": "Twenty-four acceptors' levels were 0.26 eV from measured ones on average, and mostly too deep; formation energies were 0.5 eV off for Schottky and Frenkel pairs, nearly all in halides, and a like calculation of neutral oxygen vacancies was 0.8 eV off."}, "notes": ["Charges from +1 to −1 were calculated, in a supercell of 48 atoms whose images lie 11.3 Å apart. There, at one mean-value k-point, away from Γ, VASP relaxed seven defect structures with PBEsol, and then, with r²SCAN+rVV10, the best at each charge that the defect held. A relaxation stops, often at its first step in the second functional, once it is predicted to gain under 4 meV more in the first or 8 meV in the second, and that gain is counted. One that runs out of steps may have up to 50 meV left. The size correction (after Kumagai and Oba) uses a static permittivity of 14.4 to 17.0 by axis, from our DFT code's perturbation theory with r²SCAN. That functional gives this crystal a direct gap of only 0.19 eV, so the permittivity is a rough one, from a coarse k-mesh that avoids the points of high symmetry.", "Only the nearest neighbours are listed, so longer bonds may be left out.", "The remaining notes are on the crystal's structure and ground state.", "The ground state's two gaps alone don't show whether spin–orbit coupling has inverted the bands.", "With spin–orbit coupling a gap in r²SCAN+rVV10 is usually too narrow, unless the bands are inverted, so it needn't be nearer the real one than the gap without."], "caution": "The crystal's structure or ground state is in some doubt; see the notes after the results.", "values": {"host_band_gap_eV": 0.51, "stable_charges": [0, -1], "transition_levels": [{"charges": "0/-1", "above_valence_band_eV": 0.01, "below_conduction_band_eV": 0.5, "kind": "shallow acceptor"}], "formation_energy_with_fermi_level_at_valence_band_top_eV": {"0": 2.85, "-1": 2.86}, "formation_energy_with_fermi_level_in_mid_gap_eV": 2.61, "growth_for_these_energies": {"favours_the_defect": "most", "chemical_potentials_from_elements_at_0_K_eV": {"C": 0.0, "Sb": -0.17}, "in_equilibrium_with": ["the phases into which the crystal would decompose, in its place", "elemental C", "elemental Sn", "elemental Zn", "solid ZnSnSb₂ from the Materials Project"]}}, "structure": {"cell": {"a": 8.575, "b": 8.574, "c": 7.418, "beta": 125.18}, "sites": [["Zn", "4a", 0, 0.1393, 0], ["Sn", "4a", 0.025, 0.3851, 0.5], ["Sb", "4a", 0.1249, 0.1114, 0.7507], ["As", "4a", 0.1498, 0.3632, 0.2494]], "relaxed_in": "r²SCAN+rVV10", "starting_structure": "a calculated one from the Open Quantum Materials Database"}, "ground_state": {"method": "r²SCAN+rVV10", "program": "our DFT code", "energy_above_hull_meV_per_atom": 12, "magnetic_order": "none"}, "notes_on_the_results": {"notes": ["Aligned by the mean electrostatic potential, HSE06's valence-band top lies 0.14 eV below r²SCAN+rVV10's, and its conduction-band bottom 0.19 eV above r²SCAN+rVV10's, whose gap is 0.17 eV with the supercell's settings. These values leave out spin–orbit coupling, which narrows the ground state's gap by 0.11 eV. Unless it is said below, a deep level stays put while those edges move, so its depth changes by that edge's shift.", "The level (0/−1) is shallow: no deeper state of its hole was found by a search that began in PBEsol, and a hydrogen-like model with a calculated band mass of 0.27 free-electron masses binds it by roughly 0.015 eV.", "At a charge of −1, it has 2 Zn at 2.06 Å and 2 Sn at 2.23 Å, where Sb had 2 Zn at 2.63 Å and 2 Sn at 2.81 Å.", "These energies put the crystal 12 meV per atom above its competing phases of other formulas, which is within the functional's error, so it is taken as level with them, which narrows the chemical potentials' range or fixes them.", "The remaining notes are on the crystal's structure and ground state.", "In r²SCAN+rVV10, a gap as narrow as this crystal's is often half the real one, or less."]}, "run_times": {"this_property": ["Our DFT code, r²SCAN single point, 2 runs (8 atoms): 11 s (45 k-points) and 29 s (180 k-points) on 4 vCPUs (AMD EPYC).", "Our DFT code, r²SCAN single point with band energies (8 atoms, 5×5×5 k-mesh, bands at 194 k-points): 17 s on 16 vCPUs (AMD EPYC).", "Our DFT code, r²SCAN single point with band energies, 2 runs (8 atoms, 5×5×5 k-mesh): 19 s (bands at 5 k-points) and 26 s (bands at 20 k-points) on 4 vCPUs (AMD EPYC).", "Our DFT code, HSE06 single point with band energies, 2 runs (8 atoms, 75 k-points): 2.2 min (bands at 3 k-points) and 3.0 min (bands at 5 k-points) on 16 vCPUs (AMD EPYC).", "Our DFT code, r²SCAN single point with band energies (8 atoms, 75 k-points, bands at 4 k-points): 13 s on 4 vCPUs (AMD EPYC).", "Our DFT code, r²SCAN DFPT permittivity and Born charges with their ground state (8 atoms, 36 k-points): 1.9 min on 16 vCPUs (AMD EPYC).", "Our DFT code, r²SCAN DFPT Γ-point phonons with their ground state (8 atoms, 36 k-points): 28 s on 16 vCPUs (AMD EPYC).", "pydefect, finite-size charge corrections, 6 runs: 2 to 3 s each on 4 vCPUs (AMD EPYC), summing to 13 s.", "Its runs, timed or not, include those on the perfect crystal, and any on an element, but not those behind its hull of competing phases."]}}